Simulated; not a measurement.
{"material": "amorphous SiO₂/largely crystalline HfO₂ with an oxide layer of 75% Ti and 25% Pr", "family": "dipole layers between amorphous silica and largely crystalline hafnia", "design": {"dopant": "Ti", "codopant": "Pr", "share": 25}, "added_cations_1e14_per_cm2": {"Pr": 1.81, "Ti": 5.44}, "method": "Learned potentials made this structure. NEP89 quenched the two films, and PET-MAD relaxed them, and then, with every mass set to 25 u, melted the middle of the stack at 5000 K, held it at 3200 K for 4.5 ps, cooled it to 1400 K in 9 ps and then to 100 K, and relaxed it. r²SCAN in our DFT code at 500 eV (PAW, Γ point, dipole correction) then relaxed it for up to 12 steps, towards 0.12 eV/Å. Atoms tagged 0 stayed where the potentials put them, and those tagged 2 moved as one body. The undoped stacks' and crystalline oxides' values were calculated beforehand in our DFT code, with the same PAW files. A threshold shift is the vacuum step of a blank, which is the same stack with a layer of HfO₂, less this stack's. The learned potential is poor for open 4f shells, so it melted La in place of Pr, and only the DFT relaxation tells the two apart. There Pr is trivalent, with its 4f electrons held in the core, so their levels are left out of the gap.", "check_against_measurements": "This method missed its check: for six elements, differences between mean shifts were 0.32 V off, where 0.25 was allowed and predicting no change gives 0.44. That supports a large change's direction, and not its size. The other quantities are unchecked. No measured shift was compared for Pr. Measured with Ti alone, in other stacks: about +0.25 V for 1 nm of its oxide (Maeng et al., Applied Physics Letters 96, 082905, 2010).", "limits": "There is no silicon channel, gate metal or fixed charge, and the layer was put at the interface by hand. The potentials have no explicit long-range electrostatics. PET-MAD's energies favour large dipoles more than r²SCAN's do, so it probably exaggerates differences between layers. The slab's free faces can set its gap. The melt's height is fixed by an assumed volume for each oxide, which the added thickness mostly repeats.", "note": "This is one small glass. Its step scatters from glass to glass by 0.6 to 1.2 V, depending on the layer, so only the mean of many is a prediction. A state's shares are as our DFT code divides it among the atoms, and another division would give other shares.", "caution": "Some of these results are doubtful; see the notes after them.", "zero_of_the_shifts": "The blank only adds HfO₂ to HfO₂, which should shift nothing, yet its vacuum step lies 0.26 ± 0.05 V from that of the stack with no layer, for an unknown cause. So the zero of these shifts is unsure by about that much, and those from the blank were mostly more negative than the measured ones. This layer's mean shift is negative from the blank and positive from the stack with no layer, so the calculation doesn't show which way it moves a threshold.", "threshold_shift_of_all_cells_V": {"mean": -0.144, "standard_error": 0.068, "cells": 127, "mean_from_the_stack_with_no_layer": 0.122}, "r2SCAN": {"vacuum_step_hafnia_less_silica_eV": -0.943, "slab_gap_eV": 3.167, "highest_filled_state_shares": {"Si": 0.0, "O": 0.95, "Hf": 0.04, "Pr": 0.0, "Ti": 0.01}, "lowest_empty_state_shares": {"Si": 0.0, "O": 0.18, "Hf": 0.05, "Pr": 0.0, "Ti": 0.77}, "threshold_shift_V": -0.566, "largest_force_left_eV_per_angstrom": 0.195, "dopants": {"Pr": {"effective_coordination_number": 5.38, "oxygen_bond_angstrom": 2.387, "share_of_its_oxygens_on_Si": 0.09, "share_of_its_oxygens_on_Hf": 0.91}, "Ti": {"effective_coordination_number": 4.11, "oxygen_bond_angstrom": 1.847, "share_of_its_oxygens_on_Si": 0.23, "share_of_its_oxygens_on_Hf": 0.73}}, "Si_O_Si_bridges": 43, "oxygens_on_one_Si": 10, "O_O_bonds": 0}, "structure_from_the_learned_potentials": {"cell_angstrom": [10.5, 10.5, 29.0], "elements": "Si O O O O O O Si O Si O O Si O Si Si O O O O O O O Si O Si Si Si O Si O O Si O Si O O O Si Si O O O O O O Si Si O O O O O O Si Si O O O O O Si Si O O O O Si O Si O Si O Hf Hf O Hf Hf Hf O O Hf Hf O O Hf Hf O Hf O O O O O O O Hf O Hf Hf O O O Hf O O O O O O Hf O O Hf O O O Hf O O O Hf O O O Hf O Hf O O O O O O O Hf Hf O Hf Hf O O O O Pr O O Ti O O O O O O O Pr O Ti O O O O Ti Ti Ti Ti O", "tags": "00010101010100010110011010101001110000010110100111100011001011001011111012222121222122121121212221111221221122111111122222211221112121211221211111111111111111111111111", "positions_angstrom": [[4.192, 7.309, 6.229], [10.113, 2.678, 6.905], [5.676, 0.878, 5.107], [4.178, 4.931, 12.376], [7.445, 2.252, 6.613], [6.107, 6.886, 12.175], [2.158, 2.069, 6.384], [6.386, 8.065, 13.27], [2.629, 6.923, 6.002], [1.358, 2.869, 12.392], [1.363, 6.406, 8.33], [2.322, 7.949, 10.289], [7.486, 5.762, 8.564], [6.693, 7.176, 8.451], [5.198, 10.013, 5.926], [9.183, 9.329, 10.081], [8.448, 8.192, 6.363], [7.933, 5.203, 9.963], [9.12, 5.171, 12.328], [10.499, 6.681, 5.962], [5.989, 3.708, 5.24], [3.99, 2.812, 10.168], [0.046, 8.744, 9.323], [3.377, 1.341, 7.18], [3.626, 8.842, 12.317], [1.363, 6.176, 6.702], [8.195, 1.607, 10.339], [5.959, 2.256, 5.99], [6.057, 9.451, 12.462], [1.162, 3.162, 7.066], [6.44, 9.789, 6.948], [6.555, 4.414, 11.808], [0.972, 7.424, 9.535], [0.894, 9.184, 12.25], [8.837, 1.728, 7.21], [5.156, 6.067, 5.87], [8.263, 9.516, 8.766], [6.666, 4.734, 7.61], [5.213, 7.354, 9.067], [4.157, 3.53, 13.263], [4.788, 8.552, 5.323], [4.374, 0.424, 11.006], [4.994, 6.002, 10.018], [4.737, 2.256, 7.09], [8.842, 8.415, 11.352], [1.644, 3.34, 8.621], [6.424, 5.077, 6.016], [4.842, 9.451, 11.396], [6.56, 1.653, 10.434], [5.096, 2.415, 12.546], [1.261, 4.428, 12.019], [8.926, 6.031, 7.88], [8.643, 1.626, 8.818], [3.774, 10.405, 6.596], [5.062, 1.882, 11.014], [8.112, 4.418, 11.348], [4.245, 7.67, 7.827], [7.83, 5.786, 5.515], [5.16, 8.628, 10.059], [1.404, 4.589, 6.379], [4.52, 3.927, 14.772], [2.153, 8.288, 11.875], [8.938, 6.659, 6.37], [8.978, 0.225, 6.598], [8.68, 2.921, 11.144], [2.813, 1.052, 8.677], [0.242, 6.524, 10.667], [2.485, 2.341, 9.642], [1.592, 2.062, 10.985], [5.428, 5.57, 11.546], [2.133, 6.95, 12.838], [8.029, 9.513, 7.156], [7.972, 9.71, 16.69], [9.501, 1.496, 23.466], [4.253, 9.33, 22.365], [0.754, 7.891, 23.889], [6.002, 1.495, 23.466], [9.417, 5.36, 19.779], [9.501, 6.746, 23.465], [4.271, 9.586, 20.234], [2.503, 8.213, 22.072], [7.751, 9.333, 22.368], [2.502, 6.742, 23.462], [4.439, 4.085, 20.17], [0.749, 5.45, 23.832], [0.752, 4.079, 22.363], [9.479, 0.392, 16.439], [7.747, 5.452, 23.838], [2.499, 10.452, 19.57], [4.349, 6.638, 19.742], [7.753, 2.645, 23.892], [0.611, 10.193, 17.719], [6.002, 2.965, 22.077], [0.523, 1.887, 16.011], [7.753, 7.894, 23.893], [4.251, 7.891, 23.891], [7.75, 4.082, 22.366], [9.008, 1.51, 18.595], [9.609, 8.849, 13.217], [7.593, 8.073, 17.761], [7.67, 9.958, 20.323], [2.502, 2.963, 22.071], [4.25, 2.642, 23.891], [4.115, 2.837, 18.606], [7.747, 0.203, 23.841], [9.49, 0.243, 21.881], [2.194, 4.912, 18.11], [3.434, 10.005, 17.815], [0.754, 2.641, 23.89], [2.497, 0.238, 21.88], [2.197, 5.903, 19.773], [6.058, 9.29, 18.523], [10.253, 7.022, 13.887], [2.839, 4.427, 16.31], [4.609, 4.543, 17.507], [2.364, 7.916, 18.848], [7.737, 4.214, 20.241], [0.752, 9.329, 22.364], [9.501, 8.217, 22.077], [5.997, 0.242, 21.881], [0.749, 0.2, 23.833], [4.252, 4.08, 22.364], [2.498, 5.488, 21.879], [0.332, 6.844, 19.604], [8.146, 6.744, 16.382], [6.002, 6.743, 23.465], [5.996, 5.492, 21.879], [6.027, 5.364, 19.414], [0.4, 7.354, 16.819], [3.236, 2.474, 16.763], [4.252, 0.2, 23.836], [0.86, 4.547, 15.416], [6.003, 8.216, 22.077], [2.575, 1.834, 19.39], [9.49, 5.492, 21.88], [9.864, 6.077, 15.62], [9.479, 10.491, 19.745], [9.502, 2.967, 22.077], [2.502, 1.493, 23.464], [4.365, 8.175, 18.436], [4.252, 5.449, 23.835], [5.317, 7.63, 14.432], [7.723, 6.614, 19.334], [0.763, 9.668, 20.257], [2.348, 0.475, 15.967], [0.73, 4.462, 20.319], [8.566, 2.234, 16.11], [0.307, 5.894, 12.306], [9.991, 10.144, 14.692], [0.099, 2.495, 13.338], [6.915, 4.132, 17.812], [5.624, 1.564, 19.047], [9.277, 8.738, 18.774], [3.346, 6.247, 15.583], [8.789, 4.484, 15.047], [6.153, 5.383, 15.818], [9.024, 0.307, 10.872], [5.953, 0.045, 19.879], [2.69, 2.778, 13.349], [2.787, 8.922, 15.038], [7.825, 8.192, 13.896], [5.752, 6.973, 17.55], [10.126, 3.125, 15.015], [3.41, 7.506, 14.311], [8.396, 3.126, 17.761], [0.566, 8.238, 18.305], [9.594, 4.431, 17.943]]}, "structure_after_r2SCAN": {"cell_angstrom": [10.5, 10.5, 29.0], "elements": "Si O O O O O O Si O Si O O Si O Si Si O O O O O O O Si O Si Si Si O Si O O Si O Si O O O Si Si O O O O O O Si Si O O O O O O Si Si O O O O O Si Si O O O O Si O Si O Si O Hf Hf O Hf Hf Hf O O Hf Hf O O Hf Hf O Hf O O O O O O O Hf O Hf Hf O O O Hf O O O O O O Hf O O Hf O O O Hf O O O Hf O O O Hf O Hf O O O O O O O Hf Hf O Hf Hf O O O O Pr O O Ti O O O O O O O Pr O Ti O O O O Ti Ti Ti Ti O", "tags": "00010101010100010110011010101001110000010110100111100011001011001011111012222121222122121121212221111221221122111111122222211221112121211221211111111111111111111111111", "positions_angstrom": [[4.192, 7.309, 6.229], [10.113, 2.678, 6.905], [5.676, 0.878, 5.107], [3.945, 4.729, 12.117], [7.445, 2.252, 6.613], [5.854, 6.664, 12.186], [2.158, 2.069, 6.384], [6.193, 7.722, 13.372], [2.629, 6.923, 6.002], [1.126, 2.587, 12.335], [1.363, 6.406, 8.33], [2.242, 7.723, 10.394], [7.486, 5.762, 8.564], [6.693, 7.176, 8.451], [5.198, 10.013, 5.926], [9.138, 9.28, 10.093], [8.448, 8.192, 6.363], [7.926, 5.208, 9.964], [8.898, 5.094, 12.384], [10.499, 6.681, 5.962], [5.989, 3.708, 5.24], [3.918, 2.679, 10.267], [0.013, 8.659, 9.403], [3.377, 1.341, 7.18], [3.529, 8.675, 12.331], [1.363, 6.176, 6.702], [8.15, 1.541, 10.328], [5.959, 2.256, 5.99], [5.941, 9.182, 12.661], [1.162, 3.162, 7.066], [6.44, 9.789, 6.948], [6.385, 4.263, 11.617], [0.899, 7.309, 9.587], [0.763, 8.857, 12.337], [8.837, 1.728, 7.21], [5.156, 6.067, 5.87], [8.263, 9.516, 8.766], [6.666, 4.734, 7.61], [5.213, 7.354, 9.067], [3.883, 3.426, 13.119], [4.788, 8.552, 5.323], [4.379, 0.3, 11.181], [4.919, 5.943, 9.897], [4.737, 2.256, 7.09], [8.667, 8.341, 11.303], [1.644, 3.34, 8.621], [6.424, 5.077, 6.016], [4.788, 9.296, 11.52], [6.513, 1.542, 10.478], [5.019, 2.359, 12.635], [0.968, 4.157, 12.011], [8.926, 6.031, 7.88], [8.643, 1.626, 8.818], [3.774, 10.405, 6.596], [5.024, 1.768, 11.102], [7.976, 4.344, 11.309], [4.245, 7.67, 7.827], [7.83, 5.786, 5.515], [5.159, 8.567, 10.13], [1.404, 4.589, 6.379], [4.032, 4.058, 14.6], [2.091, 8.046, 11.983], [8.938, 6.659, 6.37], [8.978, 0.225, 6.598], [8.605, 2.873, 11.124], [2.813, 1.052, 8.677], [0.107, 6.345, 10.63], [2.423, 2.29, 9.652], [1.424, 1.889, 10.88], [5.237, 5.409, 11.408], [2.089, 6.672, 12.912], [8.029, 9.513, 7.156], [7.521, 9.168, 16.664], [8.936, 0.85, 23.31], [3.688, 8.684, 22.21], [0.189, 7.245, 23.734], [5.436, 0.849, 23.311], [8.861, 4.739, 19.651], [8.936, 6.1, 23.309], [3.716, 8.971, 20.118], [1.938, 7.567, 21.917], [7.185, 8.687, 22.213], [1.937, 6.097, 23.306], [3.854, 3.443, 20.018], [0.183, 4.804, 23.676], [0.187, 3.433, 22.208], [8.956, -0.091, 16.395], [7.182, 4.806, 23.683], [1.97, 9.725, 19.411], [3.767, 5.988, 19.417], [7.188, 1.999, 23.737], [0.035, 9.592, 17.598], [5.437, 2.319, 21.921], [0.007, 1.524, 16.097], [7.188, 7.248, 23.737], [3.686, 7.245, 23.735], [7.185, 3.436, 22.211], [8.504, 0.859, 18.462], [9.42, 8.553, 13.181], [7.06, 7.499, 17.726], [7.073, 9.25, 20.091], [1.937, 2.317, 21.916], [3.684, 1.996, 23.735], [3.479, 2.242, 18.458], [7.182, -0.443, 23.685], [8.925, -0.402, 21.726], [1.749, 4.209, 18.031], [2.863, 9.289, 17.617], [0.189, 1.995, 23.734], [1.932, -0.407, 21.724], [1.662, 5.269, 19.666], [5.355, 8.562, 18.255], [10.16, 6.77, 13.836], [2.503, 4.067, 16.236], [4.183, 3.973, 17.427], [1.822, 7.352, 18.809], [7.223, 3.538, 20.072], [0.187, 8.683, 22.209], [8.935, 7.571, 21.922], [5.432, -0.404, 21.725], [0.183, -0.446, 23.678], [3.686, 3.434, 22.208], [1.933, 4.842, 21.724], [-0.188, 6.179, 19.431], [7.784, 6.277, 16.301], [5.437, 6.097, 23.31], [5.431, 4.846, 21.723], [5.469, 4.74, 19.187], [0.055, 6.735, 16.683], [2.797, 2.072, 16.468], [3.687, -0.446, 23.681], [0.493, 4.173, 15.289], [5.438, 7.57, 21.922], [1.962, 1.095, 19.003], [8.924, 4.846, 21.724], [9.451, 5.702, 15.401], [8.914, 9.827, 19.614], [8.936, 2.321, 21.922], [1.937, 0.848, 23.308], [3.703, 7.348, 17.901], [3.686, 4.803, 23.68], [5.12, 7.227, 14.523], [7.202, 5.984, 19.251], [0.202, 9.017, 20.116], [1.791, 0.021, 15.994], [0.188, 3.816, 20.176], [8.056, 1.744, 16.002], [0.147, 5.695, 12.272], [9.726, 9.8, 14.676], [-0.059, 2.093, 13.316], [6.446, 3.486, 17.676], [4.924, 0.876, 18.883], [8.779, 8.05, 18.688], [2.988, 6.25, 16.114], [8.388, 4.036, 14.948], [6.051, 4.705, 15.757], [8.999, 0.258, 10.867], [5.322, -0.673, 19.651], [2.517, 2.544, 13.186], [2.654, 8.679, 14.85], [7.695, 7.692, 13.885], [5.419, 6.196, 17.44], [9.786, 2.711, 14.979], [3.214, 7.138, 14.492], [7.95, 2.515, 17.693], [0.047, 7.607, 18.2], [9.116, 3.835, 17.813]]}, "notes_on_the_results": {"known_limit": "Where our DFT code holds a lanthanide's 4f shell in the core, it uses pslibrary's PAW files with an added f projector. That projector was set by agreement with VASP, so a repeat in VASP isn't wholly independent. "}, "run_times": ["melt and quench of 2 cells with the learned potential PET-MAD, 64 runs (167 atoms): 2,218 to 6,392 s each on 4 vCPUs (AMD EPYC, Intel Xeon).", "r²SCAN relaxation in our DFT code, 128 runs (167 atoms): 130 to 1,013 s each on 16 vCPUs (AMD EPYC, Intel Xeon).", "HSE06 single point in our DFT code, 4 runs (167 atoms): 500 to 757 s each on 16 vCPUs (AMD EPYC)."]}